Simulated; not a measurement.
{"material": "ZrSi₂ on CdSe(000-1)", "family": "semiconductors under one contact", "design": {"semiconductor": "CdSe", "face": "(000-1)", "contact": "ZrSi2"}, "name": "ZrSi₂ on CdSe(000-1)", "semiconductor": "CdSe", "semiconductor_face": "(000-1)", "contact": "ZrSi2", "contact_structure": "C49", "contact_space_group": "Cmcm", "spin": "none, so any magnetic order is left out", "terminating_element": null, "segregated_element": null, "method": "Periodic cells of alternating semiconductor and contact, each with two interfaces and its own orientation of the contact, which takes the strain. The learned potential PET-MAD chose each cell's endings and arrangement. Our DFT code then relaxed all but the semiconductor's middle in r²SCAN (PAW, 480 eV). A barrier joins r²SCAN's Fermi level to the bulk's HSE06 band edges through the electrostatic potential in that middle, with spin–orbit coupling in the valence edge. It is the named face's, and the interface energy is the mean of that face's and the opposite one's. The interface energy is against the bulk semiconductor and the strained contact, whose strain energy is the learned potential's, at the chemical potentials given, which are in the middle of any range that is left free, and against the pure element for any added atoms. That with no reservoir has each cell at the potentials that favour it least, of those that the two crystals allow. A relaxation has settled once its forces are under 0.12 eV/Å and the next step promises under 0.03 eV, or once they are under 0.35 eV/Å and two steps have gained under 0.03 eV.", "check_against_measurements": {"summary": "The calculated electron barriers were compared with 84 published values, for cleanly laid metals and a few silicides on 16 semiconductors, and their difference between two semiconductors under one contact was 0.42 eV off (root mean square), or 0.38 eV without two partly finished cases. Diamond, SiC, GaN and ZnO were then set aside, as their barriers had been 0.6 to 1.2 eV off in separate checks of changing the contact, and on the other eleven it was 0.30 eV off, against 0.58 eV for predicting none, with barriers that were 0.16 eV too low on average, and nearly 0.4 eV on ZnS, ZnTe and CdTe. The difference between two contacts on one III–V crystal was worse than predicting none, and so was that between two nitrides or other such compounds on Si or Ge. On Ge, counting a later comparison, six of the seven contacts that were calculated under 0.35 eV measure 0.49 to 0.60. The ordered alloys, InAs, GaSb, AlSb, AlP, BP, BAs, BeTe, CdSe, the polar faces of CdS, compound contacts on any of these but Si and Ge, hole barriers, interface energies and the effect of changing the face are unchecked.", "properties": {"electron barrier": {"bar": "missed, with an error in a change of 0.42 eV, against a bar of 0.40 and 1.50 for predicting no change, once two partly finished cases are counted", "least_change_taken_as_resolved": "0.45 eV"}}, "failed": {"a barrier's change between two contacts on one III–V crystal": "an error in a change of 0.22 eV, against a bar of 0.40 and 0.17 for predicting no change", "a barrier's change between two nitrides or other such compounds on Si or Ge": "an error in a change of 0.36 eV, against a bar of 0.40 and 0.26 for predicting no change"}}, "notes": ["on this polar face the barrier is rough, as the potential's slope in the semiconductor's middle is followed in a straight line to the face", "every interface is clean and at 0 K; the search lets the outer 3 to 4 Å of each crystal mix, which for a reactive metal can take up most or all of the contact, as that may be only 11 Å thick", "the search is short and can miss the lowest arrangement, and the barriers have no image lowering or band bending", "the k-mesh is shifted to leave out the zone's centre, so states at a band's very edge aren't sampled; a negative barrier means that the Fermi level lies in the band, and its size is rough", "VASP supplied the band edges' small steps from the k-mesh to the true extrema, and the spin–orbit shift", "the search could add or remove outer atoms, so the element that meets the contact needn't be the one that usually ends this face"], "caution": "Some of these results are doubtful; see the notes after them.", "electron_barrier_eV": 0.02, "hole_barrier_eV": 1.4, "hse06_band_gap_eV": 1.41, "interface_energy_J_per_m2": -0.6, "interface_energy_with_no_reservoir_J_per_m2": 0.47, "values_are": "means over the cells", "cells_without_a_result": 0, "barrier_standard_error_eV": 0.08, "barrier_standard_error_is": "from the 0.14 eV by which such a contact's cells usually scatter", "chemical_potentials_against_the_elements_eV": {"Cd": -0.76, "Se": -0.76, "Zr": -0.99, "Si": -0.5}, "cells": [{"contact_face": "(010)", "contact_strains_percent": [2.6, -1.8], "area_angstrom2": 81.8, "formula": "Cd34Se41Si37Zr24", "electron_barrier_eV": -0.11, "hole_barrier_eV": 1.52, "interface_energy_J_per_m2": -0.62, "rough_electron_barrier_at_the_opposite_face_eV": -0.41, "k_mesh": [4, 4, 1], "largest_force_eV_per_angstrom": 0.042, "relaxation_settled": true, "thickest_mixed_layer_angstrom": 0.0, "contact_atoms": 61, "contact_atoms_over_3.6_angstrom_from_the_semiconductors": 48, "structure_from_the_learned_potential": {"lattice_angstrom": [[6.519, 3.764, 0.0], [-8.692, 7.528, 0.0], [-4.857, 0.119, 39.292]], "species": ["Si", "Si", "Si", "Si", "Si", "Si", "Si", "Si", "Si", "Si", "Si", "Si", "Zr", "Zr", "Zr", "Zr", "Zr", "Zr", "Se", "Se", "Se", "Se", "Se", "Se", "Cd", "Cd", "Cd", "Cd", "Cd", "Se", "Se", "Se", "Se", "Se", "Cd", "Cd", "Cd", "Cd", "Cd", "Se", "Se", "Se", "Se", "Se", "Cd", "Cd", "Cd", "Cd", "Cd", "Se", "Se", "Se", "Se", "Se", "Cd", "Cd", "Cd", "Cd", "Cd", "Se", "Se", "Se", "Se", "Se", "Cd", "Cd", "Cd", "Cd", "Cd", "Se", "Se", "Se", "Se", "Se", "Cd", "Cd", "Cd", "Cd", "Cd", "Se", "Se", "Se", "Se", "Se", "Cd", "Cd", "Cd", "Cd", "Se", "Se", "Se", "Se", "Se", "Si", "Zr", "Zr", "Zr", "Zr", "Zr", "Zr", "Si", "Si", "Si", "Si", "Si", "Si", "Si", "Si", "Si", "Si", "Si", "Si", "Zr", "Zr", "Zr", "Zr", "Zr", "Zr", "Si", "Si", "Si", "Si", "Si", "Si", "Si", "Si", "Si", "Si", "Si", "Si", "Zr", "Zr", "Zr", "Zr", "Zr", "Zr"], "cartesian_positions_angstrom": [[-3.517, 10.539, -15.169], [-6.777, 8.657, -15.165], [-1.707, 7.401, -15.16], [3.363, 6.147, -15.159], [-4.966, 5.521, -15.159], [0.105, 4.265, -15.158], [-4.242, 8.034, -15.155], [2.642, 3.638, -15.154], [-0.619, 1.76, -15.143], [-0.979, 9.912, -15.144], [-2.432, 4.899, -15.141], [0.832, 6.772, -15.141], [4.26, 4.566, -13.055], [-2.627, 8.968, -13.056], [1.036, 2.702, -13.053], [-5.853, 7.107, -13.054], [-4.058, 3.955, -13.047], [-0.795, 5.832, -13.046], [-8.412, 7.71, -11.947], [-0.072, 8.319, -11.924], [-1.542, 3.338, -11.925], [-5.135, 9.606, -11.901], [1.756, 5.173, -11.894], [-3.354, 6.496, -11.896], [-4.29, 7.506, -9.339], [2.18, 3.825, -9.35], [-2.11, 3.744, -9.257], [0.009, 7.596, -9.262], [0.069, 0.044, -9.238], [2.249, 1.302, -8.457], [-4.293, 5.001, -8.445], [-2.18, 8.822, -8.452], [4.371, 4.999, -8.452], [0.012, 5.079, -8.446], [2.173, 1.255, -5.757], [-4.346, 5.018, -5.757], [-2.173, 8.782, -5.757], [4.346, 5.018, -5.757], [0.0, 5.018, -5.757], [-4.346, 7.528, -4.877], [-2.173, 3.764, -4.877], [0.0, 7.528, -4.877], [0.0, 0.0, -4.877], [2.173, 3.764, -4.877], [-4.346, 7.528, -2.212], [-2.173, 3.764, -2.212], [0.0, 7.528, -2.212], [0.0, 0.0, -2.212], [2.173, 3.764, -2.212], [2.173, 1.255, -1.332], [-4.346, 5.018, -1.332], [-2.173, 8.782, -1.332], [4.346, 5.018, -1.332], [0.0, 5.018, -1.332], [2.173, 1.255, 1.332], [-4.346, 5.018, 1.332], [-2.173, 8.782, 1.332], [4.346, 5.018, 1.332], [0.0, 5.018, 1.332], [-4.346, 7.528, 2.212], [-2.173, 3.764, 2.212], [0.0, 7.528, 2.212], [0.0, 0.0, 2.212], [2.173, 3.764, 2.212], [-4.346, 7.528, 4.877], [-2.173, 3.764, 4.877], [0.0, 7.528, 4.877], [0.0, 0.0, 4.877], [2.173, 3.764, 4.877], [2.173, 1.255, 5.757], [-4.346, 5.018, 5.757], [-2.173, 8.782, 5.757], [4.346, 5.018, 5.757], [0.0, 5.018, 5.757], [2.05, 1.209, 8.405], [-4.253, 4.876, 8.399], [-2.245, 8.941, 8.424], [4.383, 5.105, 8.36], [-0.094, 4.948, 8.38], [2.202, 3.761, 9.172], [-4.364, 7.475, 9.154], [-0.051, 7.551, 9.169], [-2.123, 3.72, 9.596], [-0.066, 0.116, 9.55], [0.488, 6.655, 11.518], [-0.703, 2.049, 11.438], [1.61, 4.144, 11.66], [-4.166, 7.158, 11.681], [-3.303, 9.404, 13.414], [-6.556, 7.518, 13.435], [-1.559, 6.311, 13.451], [1.768, 8.208, 13.439], [3.644, 5.008, 13.463], [0.302, 3.059, 13.664], [1.029, 5.632, 14.517], [-2.225, 3.784, 14.566], [-0.779, 8.797, 14.575], [2.876, 2.472, 14.578], [-4.05, 6.934, 14.615], [6.13, 4.352, 14.595], [-0.588, 4.699, 16.664], [2.67, 6.574, 16.668], [1.227, 1.556, 16.69], [1.952, 4.067, 16.679], [0.136, 7.206, 16.689], [-1.314, 2.191, 16.692], [-5.665, 5.948, 16.706], [-2.395, 7.84, 16.707], [4.481, 3.441, 16.699], [-3.12, 5.328, 16.709], [-1.668, 10.339, 16.724], [-4.94, 8.472, 16.736], [1.768, 8.141, 18.842], [-6.563, 7.518, 18.864], [0.318, 3.133, 18.831], [-1.488, 6.265, 18.845], [-3.302, 9.404, 18.862], [3.575, 5.013, 18.843], [-4.026, 6.888, 19.661], [2.85, 2.506, 19.658], [1.042, 5.637, 19.654], [-0.766, 8.77, 19.665], [6.11, 4.39, 19.656], [-2.216, 3.756, 19.652], [-5.656, 5.952, 21.182], [1.221, 1.567, 21.176], [-0.588, 4.701, 21.173], [-2.398, 7.835, 21.182], [4.48, 3.448, 21.177], [2.671, 6.583, 21.173], [-4.934, 8.464, 21.994], [1.946, 4.074, 21.992], [0.137, 7.207, 21.996], [-1.674, 10.346, 21.991], [-1.313, 2.193, 21.985], [-3.122, 5.326, 21.992]]}, "structure_relaxed_in_r2scan": {"lattice_angstrom": [[6.519, 3.764, 0.0], [-8.692, 7.528, 0.0], [-4.853, 0.118, 39.301]], "species": ["Si", "Si", "Si", "Si", "Si", "Si", "Si", "Si", "Si", "Si", "Si", "Si", "Zr", "Zr", "Zr", "Zr", "Zr", "Zr", "Se", "Se", "Se", "Se", "Se", "Se", "Cd", "Cd", "Cd", "Cd", "Cd", "Se", "Se", "Se", "Se", "Se", "Cd", "Cd", "Cd", "Cd", "Cd", "Se", "Se", "Se", "Se", "Se", "Cd", "Cd", "Cd", "Cd", "Cd", "Se", "Se", "Se", "Se", "Se", "Cd", "Cd", "Cd", "Cd", "Cd", "Se", "Se", "Se", "Se", "Se", "Cd", "Cd", "Cd", "Cd", "Cd", "Se", "Se", "Se", "Se", "Se", "Cd", "Cd", "Cd", "Cd", "Cd", "Se", "Se", "Se", "Se", "Se", "Cd", "Cd", "Cd", "Cd", "Se", "Se", "Se", "Se", "Se", "Si", "Zr", "Zr", "Zr", "Zr", "Zr", "Zr", "Si", "Si", "Si", "Si", "Si", "Si", "Si", "Si", "Si", "Si", "Si", "Si", "Zr", "Zr", "Zr", "Zr", "Zr", "Zr", "Si", "Si", "Si", "Si", "Si", "Si", "Si", "Si", "Si", "Si", "Si", "Si", "Zr", "Zr", "Zr", "Zr", "Zr", "Zr"], "cartesian_positions_angstrom": [[-3.519, 10.537, -15.161], [-6.783, 8.653, -15.158], [-1.708, 7.395, -15.155], [3.358, 6.145, -15.154], [-4.971, 5.515, -15.154], [0.1, 4.261, -15.152], [-4.247, 8.026, -15.139], [2.638, 3.631, -15.137], [-0.627, 1.756, -15.126], [-0.984, 9.902, -15.127], [-2.44, 4.896, -15.125], [0.83, 6.762, -15.128], [4.252, 4.559, -13.058], [-2.635, 8.962, -13.058], [1.027, 2.701, -13.049], [-5.861, 7.098, -13.049], [-4.066, 3.948, -13.051], [-0.804, 5.829, -13.051], [-8.415, 7.708, -11.92], [-0.075, 8.317, -11.897], [-1.546, 3.336, -11.896], [-5.14, 9.602, -11.879], [1.747, 5.171, -11.872], [-3.359, 6.488, -11.87], [-4.297, 7.521, -9.411], [2.192, 3.808, -9.426], [-2.106, 3.753, -9.267], [0.019, 7.592, -9.271], [0.07, 0.045, -9.238], [2.253, 1.302, -8.425], [-4.287, 5.015, -8.416], [-2.182, 8.815, -8.422], [4.365, 4.998, -8.423], [0.03, 5.074, -8.416], [2.173, 1.255, -5.757], [-4.346, 5.018, -5.757], [-2.173, 8.782, -5.757], [4.346, 5.018, -5.757], [0.0, 5.018, -5.757], [-4.346, 7.528, -4.877], [-2.173, 3.764, -4.877], [0.0, 7.528, -4.877], [0.0, 0.0, -4.877], [2.173, 3.764, -4.877], [-4.346, 7.528, -2.212], [-2.173, 3.764, -2.212], [0.0, 7.528, -2.212], [0.0, 0.0, -2.212], [2.173, 3.764, -2.212], [2.173, 1.255, -1.332], [-4.346, 5.018, -1.332], [-2.173, 8.782, -1.332], [4.346, 5.018, -1.332], [0.0, 5.018, -1.332], [2.173, 1.255, 1.332], [-4.346, 5.018, 1.332], [-2.173, 8.782, 1.332], [4.346, 5.018, 1.332], [0.0, 5.018, 1.332], [-4.346, 7.528, 2.212], [-2.173, 3.764, 2.212], [0.0, 7.528, 2.212], [0.0, 0.0, 2.212], [2.173, 3.764, 2.212], [-4.346, 7.528, 4.877], [-2.173, 3.764, 4.877], [0.0, 7.528, 4.877], [0.0, 0.0, 4.877], [2.173, 3.764, 4.877], [2.173, 1.255, 5.757], [-4.346, 5.018, 5.757], [-2.173, 8.782, 5.757], [4.346, 5.018, 5.757], [0.0, 5.018, 5.757], [2.046, 1.185, 8.428], [-4.25, 4.901, 8.42], [-2.243, 8.947, 8.45], [4.376, 5.079, 8.382], [-0.066, 4.965, 8.408], [2.204, 3.73, 9.166], [-4.362, 7.487, 9.125], [-0.048, 7.571, 9.155], [-2.126, 3.716, 9.54], [-0.078, 0.107, 9.558], [0.511, 6.645, 11.521], [-0.681, 2.109, 11.466], [1.572, 4.153, 11.686], [-4.158, 7.13, 11.688], [-3.298, 9.408, 13.434], [-6.566, 7.517, 13.46], [-1.542, 6.311, 13.455], [1.759, 8.204, 13.443], [3.646, 4.995, 13.459], [0.309, 3.054, 13.731], [1.035, 5.628, 14.539], [-2.222, 3.779, 14.553], [-0.779, 8.788, 14.574], [2.88, 2.462, 14.578], [-4.048, 6.929, 14.615], [6.126, 4.346, 14.626], [-0.59, 4.689, 16.666], [2.674, 6.573, 16.671], [1.228, 1.562, 16.696], [1.947, 4.054, 16.686], [0.139, 7.201, 16.702], [-1.315, 2.196, 16.699], [-5.671, 5.938, 16.706], [-2.384, 7.844, 16.706], [4.48, 3.438, 16.703], [-3.123, 5.321, 16.714], [-1.672, 10.328, 16.733], [-4.94, 8.469, 16.742], [1.765, 8.139, 18.855], [-6.562, 7.514, 18.871], [0.316, 3.129, 18.845], [-1.492, 6.261, 18.855], [-3.304, 9.395, 18.872], [3.574, 5.011, 18.857], [-4.026, 6.883, 19.671], [2.85, 2.501, 19.676], [1.041, 5.634, 19.667], [-0.767, 8.767, 19.679], [6.11, 4.384, 19.668], [-2.218, 3.754, 19.674], [-5.656, 5.946, 21.186], [1.22, 1.558, 21.182], [-0.586, 4.695, 21.182], [-2.4, 7.826, 21.186], [4.482, 3.443, 21.181], [2.67, 6.572, 21.181], [-4.933, 8.456, 22.01], [1.946, 4.068, 22.01], [0.137, 7.201, 22.012], [-1.676, 10.339, 22.008], [-1.313, 2.184, 22.005], [-3.124, 5.32, 22.009]]}}, {"contact_face": "(010)", "contact_strains_percent": [2.1, -1.2], "area_angstrom2": 81.8, "formula": "Cd35Se41Si36Zr24", "electron_barrier_eV": -0.01, "hole_barrier_eV": 1.43, "interface_energy_J_per_m2": -0.5, "rough_electron_barrier_at_the_opposite_face_eV": -0.44, "k_mesh": [4, 4, 1], "largest_force_eV_per_angstrom": 0.063, "relaxation_settled": true, "thickest_mixed_layer_angstrom": 0.0, "contact_atoms": 60, "contact_atoms_over_3.6_angstrom_from_the_semiconductors": 48, "structure_from_the_learned_potential": {"lattice_angstrom": [[6.519, 3.764, 0.0], [-8.692, 7.528, 0.0], [4.441, -2.88, 39.301]], "species": ["Si", "Si", "Si", "Si", "Si", "Si", "Si", "Si", "Si", "Si", "Si", "Si", "Zr", "Zr", "Zr", "Zr", "Zr", "Zr", "Se", "Se", "Se", "Se", "Se", "Se", "Cd", "Cd", "Cd", "Cd", "Cd", "Se", "Se", "Se", "Se", "Se", "Cd", "Cd", "Cd", "Cd", "Cd", "Se", "Se", "Se", "Se", "Se", "Cd", "Cd", "Cd", "Cd", "Cd", "Se", "Se", "Se", "Se", "Se", "Cd", "Cd", "Cd", "Cd", "Cd", "Se", "Se", "Se", "Se", "Se", "Cd", "Cd", "Cd", "Cd", "Cd", "Se", "Se", "Se", "Se", "Se", "Cd", "Cd", "Cd", "Cd", "Cd", "Se", "Se", "Se", "Se", "Se", "Cd", "Cd", "Cd", "Cd", "Cd", "Se", "Se", "Se", "Se", "Se", "Zr", "Zr", "Zr", "Zr", "Zr", "Zr", "Si", "Si", "Si", "Si", "Si", "Si", "Si", "Si", "Si", "Si", "Si", "Si", "Zr", "Zr", "Zr", "Zr", "Zr", "Zr", "Si", "Si", "Si", "Si", "Si", "Si", "Si", "Si", "Si", "Si", "Si", "Si", "Zr", "Zr", "Zr", "Zr", "Zr", "Zr"], "cartesian_positions_angstrom": [[3.01, 6.777, -15.171], [-0.25, 4.895, -15.167], [-5.322, 6.15, -15.161], [4.82, 3.64, -15.16], [-2.061, 8.031, -15.159], [1.56, 1.759, -15.159], [0.477, 7.403, -15.153], [2.285, 4.272, -15.152], [-0.972, 2.385, -15.14], [-2.784, 5.525, -15.141], [-1.333, 10.537, -15.137], [-4.598, 8.665, -15.137], [3.9, 5.206, -13.055], [-4.424, 4.568, -13.056], [-1.13, 6.467, -13.054], [0.673, 3.345, -13.054], [-6.223, 7.721, -13.046], [-2.96, 9.598, -13.045], [-1.885, 3.948, -11.947], [-3.708, 7.104, -11.924], [-0.064, 0.793, -11.922], [1.392, 5.844, -11.902], [-0.41, 8.938, -11.894], [3.172, 2.734, -11.896], [0.01, 7.591, -9.351], [2.231, 3.743, -9.34], [0.011, 0.07, -9.26], [-4.28, 7.509, -9.255], [-2.1, 3.81, -9.236], [2.228, 1.239, -8.445], [-4.319, 5.001, -8.452], [-2.159, 8.844, -8.446], [4.342, 5.059, -8.452], [0.078, 5.068, -8.457], [2.173, 1.255, -5.757], [-4.346, 5.018, -5.757], [-2.173, 8.782, -5.757], [4.346, 5.018, -5.757], [0.0, 5.018, -5.757], [-4.346, 7.528, -4.877], [-2.173, 3.764, -4.877], [0.0, 7.528, -4.877], [0.0, 0.0, -4.877], [2.173, 3.764, -4.877], [-4.346, 7.528, -2.212], [-2.173, 3.764, -2.212], [0.0, 7.528, -2.212], [0.0, 0.0, -2.212], [2.173, 3.764, -2.212], [2.173, 1.255, -1.332], [-4.346, 5.018, -1.332], [-2.173, 8.782, -1.332], [4.346, 5.018, -1.332], [0.0, 5.018, -1.332], [2.173, 1.255, 1.332], [-4.346, 5.018, 1.332], [-2.173, 8.782, 1.332], [4.346, 5.018, 1.332], [0.0, 5.018, 1.332], [-4.346, 7.528, 2.212], [-2.173, 3.764, 2.212], [0.0, 7.528, 2.212], [0.0, 0.0, 2.212], [2.173, 3.764, 2.212], [-4.346, 7.528, 4.877], [-2.173, 3.764, 4.877], [0.0, 7.528, 4.877], [0.0, 0.0, 4.877], [2.173, 3.764, 4.877], [2.173, 1.255, 5.757], [-4.346, 5.018, 5.757], [-2.173, 8.782, 5.757], [4.346, 5.018, 5.757], [0.0, 5.018, 5.757], [2.294, 1.109, 8.402], [-4.407, 5.184, 8.401], [-2.355, 8.674, 8.432], [4.308, 5.042, 8.369], [0.009, 4.964, 8.37], [-0.023, -0.029, 9.17], [-0.033, 7.514, 9.173], [-2.208, 3.778, 9.255], [2.174, 3.717, 9.258], [-4.394, 7.49, 9.698], [-7.918, 7.519, 11.634], [0.389, 8.205, 11.634], [2.328, 4.77, 11.651], [-1.235, 3.397, 11.654], [-5.283, 6.999, 12.849], [-0.176, 5.802, 13.474], [4.921, 4.507, 13.476], [-2.046, 8.878, 13.523], [-3.419, 3.956, 13.53], [1.698, 2.622, 13.537], [2.37, 5.184, 14.598], [-0.863, 3.255, 14.6], [-7.802, 7.65, 14.626], [0.533, 8.269, 14.624], [-2.656, 6.411, 14.632], [-4.485, 9.579, 14.634], [-6.13, 8.592, 16.698], [-4.329, 5.474, 16.697], [0.753, 4.213, 16.723], [-2.508, 2.333, 16.723], [-6.854, 6.098, 16.727], [-1.066, 7.34, 16.729], [-2.881, 10.486, 16.731], [-3.603, 7.975, 16.732], [3.288, 3.596, 16.742], [-1.779, 4.842, 16.742], [1.469, 6.731, 16.746], [0.028, 1.699, 16.747], [4.913, 4.53, 18.887], [1.656, 2.646, 18.879], [-3.414, 3.899, 18.879], [-0.154, 5.778, 18.886], [-5.227, 7.034, 18.875], [-1.967, 8.916, 18.887], [2.38, 5.156, 19.663], [-0.879, 3.273, 19.663], [0.57, 8.291, 19.654], [-2.692, 6.407, 19.654], [-7.76, 7.664, 19.654], [-4.503, 9.544, 19.653], [3.284, 3.583, 21.218], [0.028, 1.703, 21.218], [1.474, 6.724, 21.22], [-1.787, 4.84, 21.22], [-6.854, 6.094, 21.215], [-3.597, 7.974, 21.215], [0.75, 4.214, 22.007], [-2.51, 2.332, 22.004], [-1.06, 7.348, 22.003], [-4.32, 5.467, 22.007], [-2.871, 10.485, 21.996], [-6.13, 8.603, 22.004]]}, "structure_relaxed_in_r2scan": {"lattice_angstrom": [[6.519, 3.764, 0.0], [-8.692, 7.528, 0.0], [4.444, -2.878, 39.308]], "species": ["Si", "Si", "Si", "Si", "Si", "Si", "Si", "Si", "Si", "Si", "Si", "Si", "Zr", "Zr", "Zr", "Zr", "Zr", "Zr", "Se", "Se", "Se", "Se", "Se", "Se", "Cd", "Cd", "Cd", "Cd", "Cd", "Se", "Se", "Se", "Se", "Se", "Cd", "Cd", "Cd", "Cd", "Cd", "Se", "Se", "Se", "Se", "Se", "Cd", "Cd", "Cd", "Cd", "Cd", "Se", "Se", "Se", "Se", "Se", "Cd", "Cd", "Cd", "Cd", "Cd", "Se", "Se", "Se", "Se", "Se", "Cd", "Cd", "Cd", "Cd", "Cd", "Se", "Se", "Se", "Se", "Se", "Cd", "Cd", "Cd", "Cd", "Cd", "Se", "Se", "Se", "Se", "Se", "Cd", "Cd", "Cd", "Cd", "Cd", "Se", "Se", "Se", "Se", "Se", "Zr", "Zr", "Zr", "Zr", "Zr", "Zr", "Si", "Si", "Si", "Si", "Si", "Si", "Si", "Si", "Si", "Si", "Si", "Si", "Zr", "Zr", "Zr", "Zr", "Zr", "Zr", "Si", "Si", "Si", "Si", "Si", "Si", "Si", "Si", "Si", "Si", "Si", "Si", "Zr", "Zr", "Zr", "Zr", "Zr", "Zr"], "cartesian_positions_angstrom": [[3.009, 6.777, -15.154], [-0.255, 4.892, -15.15], [-5.327, 6.152, -15.143], [4.82, 3.635, -15.145], [-2.065, 8.03, -15.143], [1.555, 1.756, -15.144], [0.472, 7.396, -15.132], [2.279, 4.269, -15.131], [-0.976, 2.381, -15.119], [-2.792, 5.524, -15.12], [-1.334, 10.533, -15.12], [-4.605, 8.668, -15.119], [3.891, 5.202, -13.051], [-4.435, 4.562, -13.052], [-1.138, 6.467, -13.043], [0.667, 3.342, -13.043], [-6.229, 7.717, -13.045], [-2.97, 9.6, -13.045], [-1.888, 3.949, -11.913], [-3.709, 7.104, -11.89], [-0.067, 0.795, -11.89], [1.387, 5.842, -11.87], [-0.419, 8.94, -11.865], [3.168, 2.728, -11.864], [0.018, 7.574, -9.423], [2.219, 3.76, -9.411], [0.021, 0.065, -9.267], [-4.28, 7.519, -9.263], [-2.102, 3.81, -9.232], [2.232, 1.254, -8.417], [-4.327, 5.0, -8.426], [-2.143, 8.839, -8.417], [4.338, 5.052, -8.425], [0.08, 5.069, -8.427], [2.173, 1.255, -5.757], [-4.346, 5.018, -5.757], [-2.173, 8.782, -5.757], [4.346, 5.018, -5.757], [0.0, 5.018, -5.757], [-4.346, 7.528, -4.877], [-2.173, 3.764, -4.877], [0.0, 7.528, -4.877], [0.0, 0.0, -4.877], [2.173, 3.764, -4.877], [-4.346, 7.528, -2.212], [-2.173, 3.764, -2.212], [0.0, 7.528, -2.212], [0.0, 0.0, -2.212], [2.173, 3.764, -2.212], [2.173, 1.255, -1.332], [-4.346, 5.018, -1.332], [-2.173, 8.782, -1.332], [4.346, 5.018, -1.332], [0.0, 5.018, -1.332], [2.173, 1.255, 1.332], [-4.346, 5.018, 1.332], [-2.173, 8.782, 1.332], [4.346, 5.018, 1.332], [0.0, 5.018, 1.332], [-4.346, 7.528, 2.212], [-2.173, 3.764, 2.212], [0.0, 7.528, 2.212], [0.0, 0.0, 2.212], [2.173, 3.764, 2.212], [-4.346, 7.528, 4.877], [-2.173, 3.764, 4.877], [0.0, 7.528, 4.877], [0.0, 0.0, 4.877], [2.173, 3.764, 4.877], [2.173, 1.255, 5.757], [-4.346, 5.018, 5.757], [-2.173, 8.782, 5.757], [4.346, 5.018, 5.757], [0.0, 5.018, 5.757], [2.274, 1.123, 8.418], [-4.408, 5.171, 8.419], [-2.336, 8.685, 8.445], [4.295, 5.045, 8.39], [0.004, 4.956, 8.39], [-0.034, -0.024, 9.157], [-0.033, 7.506, 9.156], [-2.223, 3.785, 9.229], [2.169, 3.704, 9.232], [-4.384, 7.506, 9.638], [-7.867, 7.529, 11.632], [0.404, 8.248, 11.632], [2.309, 4.806, 11.643], [-1.22, 3.381, 11.65], [-5.315, 6.974, 12.855], [-0.176, 5.783, 13.493], [4.911, 4.51, 13.497], [-2.06, 8.864, 13.531], [-3.4, 3.979, 13.549], [1.738, 2.616, 13.544], [2.371, 5.18, 14.605], [-0.86, 3.251, 14.612], [-7.838, 7.664, 14.652], [0.533, 8.223, 14.652], [-2.631, 6.401, 14.673], [-4.476, 9.605, 14.674], [-6.126, 8.586, 16.715], [-4.338, 5.478, 16.715], [0.756, 4.207, 16.742], [-2.512, 2.336, 16.742], [-6.854, 6.094, 16.737], [-1.067, 7.337, 16.764], [-2.88, 10.487, 16.765], [-3.612, 7.971, 16.751], [3.292, 3.598, 16.774], [-1.774, 4.84, 16.773], [1.473, 6.725, 16.776], [0.032, 1.702, 16.776], [4.914, 4.531, 18.925], [1.655, 2.646, 18.918], [-3.414, 3.897, 18.918], [-0.154, 5.776, 18.924], [-5.229, 7.034, 18.909], [-1.966, 8.916, 18.928], [2.379, 5.154, 19.691], [-0.88, 3.27, 19.688], [0.57, 8.289, 19.681], [-2.694, 6.405, 19.68], [-7.759, 7.665, 19.682], [-4.504, 9.544, 19.678], [3.282, 3.58, 21.242], [0.028, 1.704, 21.245], [1.474, 6.723, 21.247], [-1.789, 4.84, 21.243], [-6.856, 6.093, 21.237], [-3.599, 7.975, 21.236], [0.748, 4.213, 22.02], [-2.512, 2.327, 22.016], [-1.065, 7.35, 22.016], [-4.321, 5.469, 22.02], [-2.871, 10.483, 22.013], [-6.129, 8.6, 22.019]]}}, {"contact_face": "(010)", "contact_strains_percent": [6.1, -2.3], "area_angstrom2": 98.1, "formula": "Cd41Se50Si42Zr28", "electron_barrier_eV": 0.17, "hole_barrier_eV": 1.25, "interface_energy_J_per_m2": -0.67, "rough_electron_barrier_at_the_opposite_face_eV": -0.56, "k_mesh": [4, 2, 1], "largest_force_eV_per_angstrom": 0.044, "relaxation_settled": true, "thickest_mixed_layer_angstrom": 0.0, "contact_atoms": 70, "contact_atoms_over_3.6_angstrom_from_the_semiconductors": 56, "structure_from_the_learned_potential": {"lattice_angstrom": [[-4.346, 7.528, 0.0], [-8.692, -7.528, 0.0], [-0.195, -1.481, 39.535]], "species": ["Si", "Si", "Si", "Si", "Si", "Si", "Si", "Si", "Si", "Si", "Si", "Si", "Si", "Si", "Zr", "Zr", "Zr", "Zr", "Zr", "Zr", "Zr", "Se", "Se", "Se", "Se", "Se", "Se", "Se", "Cd", "Cd", "Cd", "Cd", "Cd", "Cd", "Se", "Se", "Se", "Se", "Se", "Se", "Cd", "Cd", "Cd", "Cd", "Cd", "Cd", "Se", "Se", "Se", "Se", "Se", "Se", "Cd", "Cd", "Cd", "Cd", "Cd", "Cd", "Se", "Se", "Se", "Se", "Se", "Se", "Cd", "Cd", "Cd", "Cd", "Cd", "Cd", "Se", "Se", "Se", "Se", "Se", "Se", "Cd", "Cd", "Cd", "Cd", "Cd", "Cd", "Se", "Se", "Se", "Se", "Se", "Se", "Cd", "Cd", "Cd", "Cd", "Cd", "Cd", "Se", "Se", "Se", "Se", "Se", "Se", "Cd", "Cd", "Cd", "Cd", "Cd", "Se", "Se", "Se", "Se", "Se", "Se", "Se", "Zr", "Zr", "Zr", "Zr", "Zr", "Zr", "Zr", "Si", "Si", "Si", "Si", "Si", "Si", "Si", "Si", "Si", "Si", "Si", "Si", "Si", "Si", "Zr", "Zr", "Zr", "Zr", "Zr", "Zr", "Zr", "Si", "Si", "Si", "Si", "Si", "Si", "Si", "Si", "Si", "Si", "Si", "Si", "Si", "Si", "Zr", "Zr", "Zr", "Zr", "Zr", "Zr", "Zr"], "cartesian_positions_angstrom": [[-5.139, 3.086, -15.134], [-4.514, 0.404, -15.13], [-6.999, -0.141, -15.126], [-2.029, 0.947, -15.131], [-2.651, 3.616, -15.126], [-11.966, -1.215, -15.122], [-8.859, -3.361, -15.122], [-3.892, -2.277, -15.124], [-10.101, 2.018, -15.117], [-6.375, -2.815, -15.115], [-9.482, -0.689, -15.111], [-5.755, 5.778, -15.115], [-7.622, 2.548, -15.113], [-8.236, -6.047, -15.112], [-4.195, 4.676, -13.038], [-11.032, 0.398, -13.034], [-2.972, -0.645, -13.038], [-4.828, -3.881, -13.034], [-6.053, 1.465, -13.035], [-9.805, -4.971, -13.027], [-7.927, -1.754, -13.02], [-6.684, 4.145, -11.933], [-0.468, -0.13, -11.925], [-8.557, 0.89, -11.908], [-7.291, -4.4, -11.899], [-3.596, 2.013, -11.896], [-10.431, -2.352, -11.883], [-5.432, -1.154, -11.883], [-4.389, -0.026, -9.355], [-10.846, -3.675, -9.346], [-6.589, -3.816, -9.267], [-8.68, 0.081, -9.278], [-0.101, 0.01, -9.227], [-6.547, 3.802, -9.243], [-10.918, 1.207, -8.443], [-4.412, -2.531, -8.445], [-8.677, -2.433, -8.447], [-6.492, 1.295, -8.455], [-4.354, 5.024, -8.454], [-2.249, 1.322, -8.458], [-10.865, 1.255, -5.757], [-4.346, -2.509, -5.757], [-8.692, -2.509, -5.757], [-6.519, 1.255, -5.757], [-4.346, 5.018, -5.757], [-2.173, 1.255, -5.757], [-8.692, 0.0, -4.877], [-6.519, 3.764, -4.877], [-6.519, -3.764, -4.877], [-4.346, 0.0, -4.877], [-10.865, -3.764, -4.877], [0.0, 0.0, -4.877], [-8.692, 0.0, -2.212], [-6.519, 3.764, -2.212], [-6.519, -3.764, -2.212], [-4.346, 0.0, -2.212], [-10.865, -3.764, -2.212], [0.0, 0.0, -2.212], [-10.865, 1.255, -1.332], [-4.346, -2.509, -1.332], [-8.692, -2.509, -1.332], [-6.519, 1.255, -1.332], [-4.346, 5.018, -1.332], [-2.173, 1.255, -1.332], [-10.865, 1.255, 1.332], [-4.346, -2.509, 1.332], [-8.692, -2.509, 1.332], [-6.519, 1.255, 1.332], [-4.346, 5.018, 1.332], [-2.173, 1.255, 1.332], [-8.692, 0.0, 2.212], [-6.519, 3.764, 2.212], [-6.519, -3.764, 2.212], [-4.346, 0.0, 2.212], [-10.865, -3.764, 2.212], [0.0, 0.0, 2.212], [-8.692, 0.0, 4.877], [-6.519, 3.764, 4.877], [-6.519, -3.764, 4.877], [-4.346, 0.0, 4.877], [-10.865, -3.764, 4.877], [0.0, 0.0, 4.877], [-10.865, 1.255, 5.757], [-4.346, -2.509, 5.757], [-8.692, -2.509, 5.757], [-6.519, 1.255, 5.757], [-4.346, 5.018, 5.757], [-2.173, 1.255, 5.757], [-10.836, 1.238, 8.394], [-4.33, -2.384, 8.385], [-8.692, -2.492, 8.389], [-6.394, 1.129, 8.421], [-4.403, 4.989, 8.433], [-2.329, 1.216, 8.428], [-6.513, -3.774, 9.247], [-13.055, 0.014, 9.225], [-6.558, 3.694, 9.261], [-10.886, -3.729, 9.304], [-4.34, -0.04, 9.577], [-8.669, -0.005, 9.375], [-8.594, -6.3, 11.512], [-7.663, -0.793, 11.687], [-7.616, 3.835, 11.67], [-5.888, -2.863, 11.705], [-9.924, -3.993, 11.733], [-7.819, 1.085, 13.789], [-9.726, -2.148, 13.788], [-2.901, 2.172, 13.831], [-5.93, 4.321, 13.843], [-12.767, -0.048, 13.873], [-6.59, -4.364, 13.894], [-4.675, -0.996, 13.894], [-7.177, -1.626, 14.888], [-8.44, 3.805, 14.898], [-9.092, -4.852, 14.92], [-5.342, 1.612, 14.945], [-10.293, 0.544, 14.948], [-3.471, 4.806, 14.958], [-2.236, -0.532, 14.962], [-8.74, -0.555, 17.021], [-6.894, 2.698, 17.032], [-5.644, -2.685, 17.03], [-8.131, -3.227, 17.03], [-9.364, 2.156, 17.036], [-7.505, -5.919, 17.039], [-11.227, -1.083, 17.045], [-6.268, -0.012, 17.04], [-5.02, 5.91, 17.049], [-10.609, -3.77, 17.048], [-3.156, -2.157, 17.052], [-1.298, 1.074, 17.054], [-3.785, 0.549, 17.054], [-4.408, 3.214, 17.06], [-6.577, -4.302, 19.166], [-7.818, 1.072, 19.171], [-4.716, -1.08, 19.175], [-12.782, -0.005, 19.181], [-9.676, -2.155, 19.174], [-5.957, 4.296, 19.182], [-2.85, 2.148, 19.187], [-10.3, 0.532, 19.967], [-7.198, -1.618, 19.968], [-8.442, 3.759, 19.968], [-3.47, 4.834, 19.97], [-9.057, -4.845, 19.97], [-5.338, 1.609, 19.968], [-2.231, -0.544, 19.968], [-9.372, 2.145, 21.489], [-6.27, -0.004, 21.489], [-3.162, -2.156, 21.491], [-11.231, -1.081, 21.492], [-8.129, -3.232, 21.49], [-4.406, 3.222, 21.493], [-1.297, 1.069, 21.492], [-8.749, -0.543, 22.283], [-5.647, -2.693, 22.276], [-6.889, 2.686, 22.28], [-10.611, -3.77, 22.28], [-7.506, -5.918, 22.281], [-3.784, 0.533, 22.272], [-5.022, 5.911, 22.28]]}, "structure_relaxed_in_r2scan": {"lattice_angstrom": [[-4.346, 7.528, 0.0], [-8.692, -7.528, 0.0], [-0.206, -1.474, 39.53]], "species": ["Si", "Si", "Si", "Si", "Si", "Si", "Si", "Si", "Si", "Si", "Si", "Si", "Si", "Si", "Zr", "Zr", "Zr", "Zr", "Zr", "Zr", "Zr", "Se", "Se", "Se", "Se", "Se", "Se", "Se", "Cd", "Cd", "Cd", "Cd", "Cd", "Cd", "Se", "Se", "Se", "Se", "Se", "Se", "Cd", "Cd", "Cd", "Cd", "Cd", "Cd", "Se", "Se", "Se", "Se", "Se", "Se", "Cd", "Cd", "Cd", "Cd", "Cd", "Cd", "Se", "Se", "Se", "Se", "Se", "Se", "Cd", "Cd", "Cd", "Cd", "Cd", "Cd", "Se", "Se", "Se", "Se", "Se", "Se", "Cd", "Cd", "Cd", "Cd", "Cd", "Cd", "Se", "Se", "Se", "Se", "Se", "Se", "Cd", "Cd", "Cd", "Cd", "Cd", "Cd", "Se", "Se", "Se", "Se", "Se", "Se", "Cd", "Cd", "Cd", "Cd", "Cd", "Se", "Se", "Se", "Se", "Se", "Se", "Se", "Zr", "Zr", "Zr", "Zr", "Zr", "Zr", "Zr", "Si", "Si", "Si", "Si", "Si", "Si", "Si", "Si", "Si", "Si", "Si", "Si", "Si", "Si", "Zr", "Zr", "Zr", "Zr", "Zr", "Zr", "Zr", "Si", "Si", "Si", "Si", "Si", "Si", "Si", "Si", "Si", "Si", "Si", "Si", "Si", "Si", "Zr", "Zr", "Zr", "Zr", "Zr", "Zr", "Zr"], "cartesian_positions_angstrom": [[-5.132, 3.077, -15.13], [-4.507, 0.401, -15.126], [-6.994, -0.152, -15.122], [-2.022, 0.945, -15.126], [-2.646, 3.613, -15.122], [-11.958, -1.221, -15.12], [-8.853, -3.366, -15.118], [-3.885, -2.281, -15.121], [-10.094, 2.016, -15.117], [-6.367, -2.815, -15.113], [-9.478, -0.698, -15.11], [-5.747, 5.774, -15.109], [-7.615, 2.539, -15.11], [-8.228, -6.045, -15.108], [-4.188, 4.666, -13.059], [-11.023, 0.387, -13.061], [-2.967, -0.646, -13.052], [-4.82, -3.887, -13.058], [-6.046, 1.459, -13.053], [-9.8, -4.972, -13.04], [-7.92, -1.758, -13.035], [-6.68, 4.144, -11.915], [-0.458, -0.124, -11.91], [-8.552, 0.874, -11.89], [-7.279, -4.387, -11.882], [-3.592, 2.009, -11.878], [-10.425, -2.369, -11.864], [-5.423, -1.148, -11.87], [-4.392, -0.009, -9.437], [-10.86, -3.691, -9.406], [-6.598, -3.796, -9.286], [-8.687, 0.082, -9.289], [-0.108, 0.011, -9.238], [-6.562, 3.809, -9.246], [-10.925, 1.217, -8.417], [-4.422, -2.514, -8.421], [-8.697, -2.434, -8.421], [-6.49, 1.294, -8.43], [-4.353, 5.019, -8.429], [-2.257, 1.32, -8.434], [-10.865, 1.255, -5.757], [-4.346, -2.509, -5.757], [-8.692, -2.509, -5.757], [-6.519, 1.255, -5.757], [-4.346, 5.018, -5.757], [-2.173, 1.255, -5.757], [-8.692, 0.0, -4.877], [-6.519, 3.764, -4.877], [-6.519, -3.764, -4.877], [-4.346, 0.0, -4.877], [-10.865, -3.764, -4.877], [0.0, 0.0, -4.877], [-8.692, 0.0, -2.212], [-6.519, 3.764, -2.212], [-6.519, -3.764, -2.212], [-4.346, 0.0, -2.212], [-10.865, -3.764, -2.212], [0.0, 0.0, -2.212], [-10.865, 1.255, -1.332], [-4.346, -2.509, -1.332], [-8.692, -2.509, -1.332], [-6.519, 1.255, -1.332], [-4.346, 5.018, -1.332], [-2.173, 1.255, -1.332], [-10.865, 1.255, 1.332], [-4.346, -2.509, 1.332], [-8.692, -2.509, 1.332], [-6.519, 1.255, 1.332], [-4.346, 5.018, 1.332], [-2.173, 1.255, 1.332], [-8.692, 0.0, 2.212], [-6.519, 3.764, 2.212], [-6.519, -3.764, 2.212], [-4.346, 0.0, 2.212], [-10.865, -3.764, 2.212], [0.0, 0.0, 2.212], [-8.692, 0.0, 4.877], [-6.519, 3.764, 4.877], [-6.519, -3.764, 4.877], [-4.346, 0.0, 4.877], [-10.865, -3.764, 4.877], [0.0, 0.0, 4.877], [-10.865, 1.255, 5.757], [-4.346, -2.509, 5.757], [-8.692, -2.509, 5.757], [-6.519, 1.255, 5.757], [-4.346, 5.018, 5.757], [-2.173, 1.255, 5.757], [-10.838, 1.244, 8.404], [-4.335, -2.404, 8.403], [-8.696, -2.489, 8.399], [-6.399, 1.131, 8.431], [-4.406, 5.003, 8.453], [-2.316, 1.226, 8.441], [-6.523, -3.773, 9.203], [-13.054, 0.022, 9.228], [-6.551, 3.694, 9.248], [-10.895, -3.723, 9.285], [-4.337, -0.038, 9.548], [-8.672, -0.0, 9.363], [-8.624, -6.292, 11.546], [-7.667, -0.812, 11.701], [-7.598, 3.834, 11.683], [-5.874, -2.894, 11.706], [-9.936, -3.969, 11.738], [-7.821, 1.093, 13.789], [-9.723, -2.149, 13.799], [-2.898, 2.172, 13.84], [-5.923, 4.31, 13.853], [-12.767, -0.064, 13.881], [-6.596, -4.374, 13.911], [-4.667, -0.996, 13.897], [-7.171, -1.629, 14.916], [-8.44, 3.802, 14.934], [-9.089, -4.85, 14.962], [-5.34, 1.604, 14.974], [-10.299, 0.553, 14.973], [-3.465, 4.8, 14.993], [-2.236, -0.533, 14.988], [-8.741, -0.559, 17.029], [-6.898, 2.695, 17.038], [-5.647, -2.688, 17.039], [-8.132, -3.225, 17.037], [-9.368, 2.165, 17.045], [-7.505, -5.914, 17.053], [-11.225, -1.082, 17.052], [-6.272, -0.012, 17.044], [-5.021, 5.91, 17.061], [-10.609, -3.771, 17.06], [-3.152, -2.157, 17.059], [-1.302, 1.077, 17.064], [-3.789, 0.549, 17.067], [-4.41, 3.212, 17.07], [-6.575, -4.301, 19.183], [-7.82, 1.073, 19.179], [-4.716, -1.08, 19.187], [-12.782, -0.001, 19.194], [-9.678, -2.156, 19.188], [-5.957, 4.299, 19.196], [-2.853, 2.149, 19.204], [-10.299, 0.533, 19.969], [-7.199, -1.614, 19.971], [-8.44, 3.759, 19.972], [-3.472, 4.838, 19.973], [-9.056, -4.842, 19.971], [-5.34, 1.612, 19.971], [-2.23, -0.542, 19.97], [-9.371, 2.147, 21.49], [-6.27, -0.001, 21.489], [-3.161, -2.154, 21.49], [-11.233, -1.078, 21.493], [-8.128, -3.229, 21.489], [-4.406, 3.224, 21.492], [-1.296, 1.071, 21.49], [-8.75, -0.544, 22.271], [-5.646, -2.688, 22.268], [-6.889, 2.687, 22.272], [-10.611, -3.772, 22.271], [-7.507, -5.915, 22.273], [-3.783, 0.533, 22.263], [-5.025, 5.915, 22.273]]}}], "notes_on_the_results": {"notes": ["in cells 1, 2 and 3 the two interfaces together are rich in the semiconductor's anions, as the search could choose among a face's endings and add atoms; a real contact with fewer to draw on could have another barrier", "at electron barriers under 0.16 eV the Fermi level is inside r²SCAN's own conduction band, whose electrons may hold the barrier up", "a negative interface energy may mean that the two crystals gain by reacting, or may come from where a free chemical potential was put in its range. The barrier is that of the arrangements found, and another search could give a different one", "the search could add or remove atoms at the chemical potentials given, as if from a reservoir, and the interface energy includes what that gained; had the two crystals been their only source, with pure elements left over, the same cells would give 0.47 J/m², or less if those elements reacted in turn", "the calculated gap is 0.2 to 0.4 eV narrower than the measured one"]}, "run_times": ["structure search with the learned potential PET-MAD, 3 runs (136 to 161 atoms): 838 to 1,306 s each on 16 vCPUs (AMD EPYC).", "r²SCAN relaxation in our DFT code, 3 runs (136 to 161 atoms): 194 to 280 s each on 16 vCPUs (AMD EPYC).", "r²SCAN single point in our DFT code (136 atoms): 1,480 s on 16 vCPUs (AMD EPYC).", "r²SCAN single point in our DFT code, 2 runs (136 to 161 atoms): 273 to 337 s each on 16 vCPUs (AMD EPYC)."]}